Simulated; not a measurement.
{"formula": "Ti2RhIrAs2", "space_group": "Pm", "property": "point defect", "of": {"defect": "Si on As's site", "site": ["As", "1b", 0.6247, 0.5, 0.375]}, "method": {"name": "r²SCAN supercell at one k-point, searched from several starting structures in PBEsol, corrected for its size, and set against HSE06's band edges", "program": "VASP 6.6.1, with our DFT code for the band edges and the permittivity, and pydefect 0.10.1 for the correction", "known_error": "Twenty-four acceptors' levels were 0.26 eV from measured ones on average, and mostly too deep; formation energies were 0.5 eV off for Schottky and Frenkel pairs, nearly all in halides, and a like calculation of neutral oxygen vacancies was 0.8 eV off."}, "notes": ["This method can miss carriers that trap themselves on low-spin Co in its oxides, so it may miss one on Ir and Rh here, and a shallow level may in truth be deep.", "Only the nearest neighbours are listed, so longer bonds may be left out.", "The remaining notes are on the crystal's structure and ground state.", "The gap in r²SCAN is typically 20 to 30% too narrow, by our tests."], "values": {"host_band_gap_eV": 1.73, "stable_charges": [0, -1], "transition_levels": [{"charges": "0/-1", "above_valence_band_eV": 0.02, "below_conduction_band_eV": 1.71, "kind": "shallow acceptor"}], "formation_energy_with_fermi_level_at_valence_band_top_eV": {"0": 0.76, "-1": 0.78}, "formation_energy_with_fermi_level_in_mid_gap_eV": -0.08, "growth_for_these_energies": {"favours_the_defect": "most", "chemical_potentials_from_elements_at_0_K_eV": {"Si": -0.77, "As": -0.47}, "in_equilibrium_with": ["solid Ti₃Rh₂IrAs₃ from our own calculations", "solid TiIrSi from the Materials Project"]}}, "structure": {"cell": {"a": 7.2, "b": 4.158, "c": 13.784, "beta": 100.03}, "sites": [["Ti", "1a", 0, 0, 0], ["Ti", "1a", 0.2481, 0, 0.7498], ["Ti", "1a", 0.4985, 0, 0.5006], ["Ti", "1a", 0.7496, 0, 0.2486], ["Ti", "1b", 0.0017, 0.5, 0.5008], ["Ti", "1b", 0.2491, 0.5, 0.2484], ["Ti", "1b", 0.4999, 0.5, 0.0008], ["Ti", "1b", 0.7517, 0.5, 0.751], ["Rh", "1a", 0.187, 0, 0.5628], ["Rh", "1a", 0.6875, 0, 0.0615], ["Rh", "1a", 0.9373, 0, 0.8132], ["Rh", "1b", 0.1865, 0.5, 0.0616], ["Ir", "1a", 0.4375, 0, 0.3124], ["Ir", "1b", 0.4377, 0.5, 0.813], ["Ir", "1b", 0.688, 0.5, 0.5627], ["Ir", "1b", 0.9373, 0.5, 0.3127], ["As", "1a", 0.1251, 0, 0.3755], ["As", "1a", 0.3745, 0, 0.1239], ["As", "1a", 0.6256, 0, 0.8752], ["As", "1a", 0.8759, 0, 0.6259], ["As", "1b", 0.1239, 0.5, 0.875], ["As", "1b", 0.374, 0.5, 0.625], ["As", "1b", 0.6247, 0.5, 0.375], ["As", "1b", 0.8744, 0.5, 0.1241]], "relaxed_in": "r²SCAN", "starting_structure": "a calculated one from the Open Quantum Materials Database"}, "ground_state": {"method": "r²SCAN", "program": "our DFT code", "energy_above_hull_meV_per_atom": 0, "magnetic_order": "none"}, "notes_on_the_results": {"notes": ["Charges from +1 to −1 were calculated, in a supercell of 96 atoms whose images lie 11.0 Å apart. There, at one mean-value k-point, away from Γ, VASP relaxed nine defect structures with PBEsol, and then, with r²SCAN, the best at each charge that the defect held. A relaxation stops, often at its first step in the second functional, once it is predicted to gain under 4 meV more in the first or 8 meV in the second, and that gain is counted. One that runs out of steps may have up to 50 meV left. The size correction (after Kumagai and Oba) uses a static permittivity of 24. Of three sites it is on the one that is lowest at a charge of −1, by 0.33 and 0.35 eV in PBEsol. Its other charges were started only there, and on another site its levels may differ. Of the eight sites that As has, only three were calculated.", "Aligned by the mean electrostatic potential, HSE06's valence-band top lies 0.23 eV below r²SCAN's, and its conduction-band bottom 0.38 eV above r²SCAN's, whose gap is 1.12 eV with the supercell's settings. These values leave out spin–orbit coupling, which narrows the ground state's gap by 0.10 eV. Unless it is said below, a deep level stays put while those edges move, so its depth changes by that edge's shift.", "The level (0/−1) is shallow: no deeper state of its hole was found by a search that began in PBEsol, and a hydrogen-like model with a calculated band mass of 0.85 free-electron masses binds it by roughly 0.02 eV.", "At a charge of −1, it has 4 Ir at 2.51 Å and 6 Ti at 2.92 Å, where As had 4 Ir at 2.55 Å and 6 Ti at 2.95 Å.", "With the Fermi level less than 0.94 eV below the conduction-band bottom its energy is below zero, so it would form until it had pushed the Fermi level back."]}, "run_times": {"this_property": ["Our DFT code, r²SCAN single point (24 atoms, 30 k-points): 29 s on 4 vCPUs (AMD EPYC).", "Our DFT code, HSE06 single point with band energies (24 atoms, 40 k-points, bands at 4 k-points): 4.5 min on 32 vCPUs (AMD EPYC).", "Our DFT code, r²SCAN single point with band energies (24 atoms, 48 k-points, bands at 4 k-points): 16 s on 16 vCPUs (AMD EPYC).", "Our DFT code, r²SCAN DFPT Γ-point phonons, permittivity and Born charges with their ground state (24 atoms, 70 k-points, further k-points of its own for the field's response): 5.5 min on 16 vCPUs (AMD EPYC).", "pydefect, finite-size charge corrections, 8 runs: 2 to 4 s each on 4 vCPUs (Intel Xeon), summing to 21 s.", "Its runs, timed or not, include those on the perfect crystal, and any on an element, but not those behind its hull of competing phases."]}}